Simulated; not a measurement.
{"formula": "Hf4GaSiC2", "space_group": "P-6m2", "property": "electric field gradients and quadrupole couplings", "method": {"name": "r²SCAN", "program": "dft", "known_error": "In our tests on 74 crystals, 83 quadrupole couplings of various elements lay typically 10% from the measured ones, and within 25% four times in five, though small ones can be far off."}, "notes": ["The gradients are for atoms at rest. Vzz is the tensor's principal value of largest size. A coupling is the size of eQVzz/h, for the isotope's tabulated quadrupole moment Q (Stone, IAEA, INDC(NDS)-0833, 2021). A site's number counts its element's sites in the structure's order.", "Spin–orbit coupling is left out, which can move the gradients at and beside Hf. In our tests it moved some heavy elements' by next to nothing, and Bi's in Bi₂Se₃ by over half."], "caution": "Some of these results are doubtful; see the notes after them.", "values": {"sites": {"Hf1": {"Vzz_1e21_V_per_m2": 3.03, "asymmetry": 0.0, "isotope": "177Hf", "quadrupole_coupling_size_MHz": 247, "highest_NQR_line_MHz": 52.8}, "Hf2": {"Vzz_1e21_V_per_m2": 7.19, "asymmetry": 0.0, "isotope": "177Hf", "quadrupole_coupling_size_MHz": 586, "highest_NQR_line_MHz": 125}, "Ga": {"Vzz_1e21_V_per_m2": -16.4, "asymmetry": 0.0, "Vzz_axis": "along c", "isotope": "69Ga", "quadrupole_coupling_size_MHz": 68.0, "highest_NQR_line_MHz": 34.0}, "Si": {"Vzz_1e21_V_per_m2": -8.33, "asymmetry": 0.0}, "C": {"Vzz_1e21_V_per_m2": 0.22, "asymmetry": 0.0}}}, "structure": {"cell": {"a": 3.277, "c": 13.609}, "sites": [["Hf", "2g", 0, 0, 0.3477], ["Hf", "2h", "1/3", "2/3", 0.1632], ["Ga", "1a", 0, 0, 0], ["Si", "1d", "1/3", "2/3", 0.5], ["C", "2i", "2/3", "1/3", 0.2543]], "relaxed_in": "r²SCAN", "starting_structure": "a calculated one from the Open Quantum Materials Database"}, "ground_state": {"method": "r²SCAN", "program": "dft", "energy_above_hull_meV_per_atom": 85, "magnetic_order": "none"}, "notes_on_the_results": {"notes": ["By Löwdin's projections, Ga's p orbital along the axis of Vzz holds 1.06 electrons, and the two across it 0.64 each on average. These counts move charge from anions to cations, so they compare only between sites with like neighbours, and to about 0.03 electron. In our tests such counts followed large changes of a gradient, but not always those of about 10%.", "At Hf1, Hf2, Si and C, a coarser mesh of k-points may change the gradient by up to a quarter, or by 0.04 × 10²¹ V/m² where it is small."]}, "run_times": {"this_property": ["r²SCAN single point with electric field gradients (8 atoms, 3,750 k-points): 26 s on 16 vCPUs (AMD EPYC).", "r²SCAN single point with electric field gradients (8 atoms, 1,805 k-points): 51 s on 4 vCPUs (AMD EPYC).", "r²SCAN single point (8 atoms, 900 k-points): 45 s on 4 vCPUs (AMD EPYC).", "Together these used 13 vCPU-minutes."]}}